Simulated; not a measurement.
{"formula": "Ti3TaC4", "space_group": "Cmmm", "property": "pair of antisites", "of": {"defect": "Ta and Ti on each other's sites", "charge": 0}, "method": {"name": "r²SCAN supercell, relaxed in a fixed cell", "program": "dft", "known_error": "It wasn't checked against measurement; in our tests larger cells changed it by up to 0.52 eV, and may change it by more where the two atoms aren't neighbours or leave their sites."}, "notes": ["Two nearby atoms of unlike elements, from among Ta and Ti, were exchanged in a supercell of 72 atoms that repeats every 9.3 Å, and all atoms were relaxed in the fixed cell.", "An element's sites are numbered in the order in which the structure lists them.", "The values leave out spin–orbit coupling."], "structure": {"cell": {"a": 6.172, "b": 8.722, "c": 3.09}, "sites": [["Ti", "2a", 0, 0, 0], ["Ti", "4f", 0.25, 0.25, 0.5], ["Ta", "2b", 0.5, 0, 0], ["C", "4h", 0.2478, 0, 0.5], ["C", "4i", 0, 0.249, 0]], "relaxed_in": "r²SCAN", "starting_structure": "a calculated one from the Alexandria database"}, "values": {"energy_to_exchange_two_nearby_atoms_eV": -0.03}, "ground_state": {"method": "r²SCAN", "program": "dft", "energy_above_hull_meV_per_atom": 3, "magnetic_order": "none"}, "notes_on_the_results": {"notes": ["The cheapest pair is Ta–Ti1 (3.09 Å), whose exchange takes −0.03 eV. Since that is below zero, the crystal is lower with some atoms exchanged than in this order.", "The mean distance to the atoms that were nearest to each site goes from 2.19 to 2.18 Å with Ti on Ta's site (6 C) and from 2.17 to 2.19 Å with Ta on Ti1's site (6 C).", "A learned potential (PET-OMat) gave DFT its first guesses, and found no other low minimum by pushing the atoms around this pair, leaving aside any in which it goes back. Also relaxed: Ta–Ti2 (3.09 Å), 0.06 eV higher."]}, "run_times": {"this_property": ["The learned potential PET-OMat, relaxations of a supercell with an antisite pair (72 atoms, 2 defect positions): 27 s on 16 vCPUs (AMD EPYC).", "r²SCAN relaxation in a fixed cell, 3 runs (72 atoms, 3×3×3 k-mesh): from 49 s (3 steps) to 64 s (4 steps) on 16 vCPUs (AMD EPYC), summing to 2.8 min.", "r²SCAN single point, 7 runs: from 26 s (8 atoms, 2,205 k-points) to 4.6 min (72 atoms, 245 k-points) on 16 vCPUs (AMD EPYC), summing to 15 min.", "r²SCAN single point (8 atoms, 243 k-points): 16 s on 4 vCPUs (AMD EPYC).", "Together these used 4.9 vCPU-hours.", "Its runs, timed or not, include those on the perfect crystal."]}}